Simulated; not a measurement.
{"formula": "La3FeInS7", "space_group": "P6_3", "property": "magnetic ground state among collinear orders", "method": {"name": "r²SCAN", "program": "dft", "known_error": "On insulators without a U in our tests, it told rightly whether a magnet has a net moment or is an antiferromagnet in 124 of 135, missed measured ordered moments by 0.4 μB on average, and gave an order to 9 of 22 that really have none. Its competing phases and elements may have used one too. Put on one zero, their energies agreed within 0.13 meV per atom in nine of ten, but about one magnetic run in fifty ended in another state."}, "notes": ["The moments are spins alone, and a site's is that within a sphere whose radius is about 0.4 of its atom's shortest bond."], "caution": "Some of these results are doubtful; see the notes after them.", "values": {"magnetic_order": "antiferromagnetic", "kind_of_order_is_decided_in_this_method": false, "net_moment_μB_per_formula_unit": 0.0, "site_moments_μB": {"Fe": [3.39, -3.39]}, "list_of_orders_from_another_structure_or_filling": [{"order": "spins opposed in all of the Fe–Fe pairs at 3.21 Å and 2/3 at 10.13 Å", "energy_meV_per_magnetic_atom": -148}, {"order": "spins opposed in half of the Fe–Fe pairs at 3.21 Å and 2/3 at 10.13 Å", "energy_meV_per_magnetic_atom": -131}, {"order": "spins opposed in none of the Fe–Fe pairs at 3.21 Å and 2/3 at 10.13 Å", "energy_meV_per_magnetic_atom": -111}, {"order": "parallel spins", "energy_meV_per_magnetic_atom": 0}, {"order": "the ground state's order (spins opposed in all of the Fe–Fe pairs at 3.21 Å and none at 10.13 Å)", "energy_meV_per_magnetic_atom": 30}]}, "structure": {"cell": {"a": 10.179, "c": 6.337}, "sites": [["La", "6c", 0.1497, 0.3737, 0], ["Fe", "2a", 0, 0, 0.3109], ["In", "2b", "1/3", "2/3", 0.4275], ["S", "2b", "1/3", "2/3", 0.8067], ["S", "6c", 0.0829, 0.5683, 0.2613], ["S", "6c", 0.0939, 0.2268, 0.5722]], "relaxed_in": "r²SCAN", "starting_structure": "a measured one from the Crystallography Open Database"}, "ground_state": {"method": "r²SCAN", "program": "dft", "energy_above_hull_meV_per_atom": 13}, "notes_on_the_results": {"notes": ["By their coarse meshes of k-points, the list's energies can be several meV off.", "The magnetic order is undecided, since the states that were compared may fill their orbitals differently. The values are for the one that ends lowest. Spins are opposed in all of the Fe–Fe pairs at 3.17 Å. The spins form alternating (001) layers, 3.2 Å apart.", "This is the lowest state found from 11 collinear starts. The list's distances and energies, per Fe, are from rougher runs with fewer k-points, on the structure to which parallel spins first relaxed. With the two compared states relaxed and with the full k-points, this state lies 44 meV per Fe below parallel spins. The order that is lowest in the list ends 0.1 meV per Fe above this one. The list leaves out further states, from +9.5 up. In the list, the states at 0 and +30 are metals.", "The starting structure's symmetry leaves electrons in a partly filled degenerate level, which this order's lower symmetry splits. Parallel spins weren't found with it split alike, so the difference between the two isn't a coupling of spins alone.", "A distortion to a lower symmetry strains the crystal by up to 0.6% and shifts atoms by up to 0.04 Å, which is averaged out in the structure that is given. Before that averaging, Fe has 6 S at 2.50 to 2.61 Å.", "The list is from before parallel spins gained 131 meV per Fe, so its differences hold much of that gain, and aren't couplings of the spins.", "Without a U, the gap in r²SCAN of a compound with moments on an open d shell can be several times too narrow."]}}